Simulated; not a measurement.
{"formula": "PrNiIn4", "space_group": "Cmcm", "property": "vacancy", "of": {"defect": "Pr vacancy", "charge": 0}, "method": {"name": "r²SCAN supercell, relaxed in a fixed cell", "program": "our DFT code", "known_error": "In 25 pure metals the vacancy's energy was 0.3 eV from the measured one on average and up to 1.1 eV off; no alloy or metallic compound was checked, and of magnetic compounds only two oxides, whose O vacancies were 0.3 and 0.9 eV too high."}, "notes": ["It is in a supercell of 48 atoms that repeats every 10.8 Å.", "The 4f electrons of Pr are held in the core, so their moments are left out, and their number can't change beside a vacancy.", "In the compound the chemical potential of Pr is at most its element's, and wherever it is lower, the vacancy costs less by as much.", "The remaining notes are on the crystal's structure and ground state.", "Pr is calculated as trivalent, with its 4f electrons held in the core, so their moment and levels are left out. Its PAW file is pslibrary's, regenerated with an added f projector that was set by agreement with VASP."], "caution": "Some of these results are doubtful; see the notes after them.", "structure": {"cell": {"a": 4.457, "b": 16.854, "c": 7.22}, "sites": [["Pr", "4c", 0, 0.3835, 0.25], ["Ni", "4c", 0, 0.7259, 0.25], ["In", "4a", 0, 0, 0], ["In", "4c", 0, 0.5761, 0.25], ["In", "8f", 0, 0.1895, 0.0484]], "relaxed_in": "r²SCAN", "starting_structure": "a calculated one from the Materials Project"}, "values": {"formation_energy_with_its_atom_put_in_its_element_eV": 2.76, "the_same_with_no_atom_moved_eV": 3.1, "element_as": "double hcp Pr (space group P6_3/mmc)", "change_of_net_moment_without_4f_moments_muB": 0.0}, "ground_state": {"method": "r²SCAN", "program": "our DFT code", "energy_above_hull_meV_per_atom": 0, "magnetic_order_without_4f_moments": "none"}, "notes_on_the_results": {"notes": ["The energy with no atom moved is rough, since it adds the gain by relaxing as found on the relaxation's coarser k-points.", "Relaxing moves the nearest atoms: 13 In by 0.05 to 0.17 Å inwards; 2 Ni by 0.09 Å outwards.", "The final run's finer k-points raised the vacancy's energy by 0.08 eV, which is included. A learned potential (PET-OMat) gave DFT its first guess, and found no other low minimum by pushing the atoms around this vacancy."]}, "run_times": {"this_property": ["The learned potential PET-OMat, relaxations of a supercell with a vacancy (47 atoms, 1 defect position): 28 s on 16 vCPUs (Intel Xeon).", "Our DFT code, r²SCAN relaxation in a fixed cell, 2 runs (18 k-points, 4 steps): 47 s (47 atoms) and 47 s (48 atoms) on 16 vCPUs (AMD EPYC).", "Our DFT code, r²SCAN single point, 5 runs: from 32 s (47 atoms, 18 k-points) to 3.0 min (47 atoms, 150 k-points) on 16 vCPUs (AMD EPYC), summing to 6.0 min.", "Our DFT code, r²SCAN single point (12 atoms, 72 k-points): 14 s on 4 vCPUs (AMD EPYC).", "Together these used 2.2 vCPU-hours.", "Its runs, timed or not, include those on the perfect crystal, but not any shared ones behind its element's energy."]}}